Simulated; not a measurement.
{"formula": "TiFeRhAl", "space_group": "F-43m", "property": "Seebeck coefficient against doping and temperature", "of": {"carriers": "electrons"}, "method": {"name": "Boltzmann equation at a constant relaxation time, on HSE06's bands with spin–orbit coupling, as our own script fitted them to its levels and r²SCAN's", "program": "The DFT code and BoltzTraP2 26.3.1", "known_error": "In our tests on 16 doped crystals with gaps under 1 eV in r²SCAN, it missed 66 measured coefficients by 20 μV/K in the median, and nine in ten by under 70."}, "notes": ["BoltzTraP2 interpolated the bands from 179 k-points that symmetry leaves distinct, and misses further points near the edges by about 2 meV.", "In an intermetallic compound of a transition metal, HSE06 can make the gap far too wide.", "Each mass is that of one parabolic band with as many electrons and the same conductivity or Seebeck coefficient. Those are of the electrons alone, and count the undoped crystal's own among them.", "While one sign of carrier conducts, the coefficient depends on how the relaxation time changes with energy, and not on its length. The second set of values has scattering in proportion to the density of states, which in doped crystals missed measurements by more, nearly always falling short, and sometimes had the wrong sign.", "Doping only moves the Fermi level in the static crystal's bands, which is crude at 10²¹ per cm³. Phonon drag and polarons are left out, and whether the crystal can be so doped or so heated isn't calculated.", "The remaining notes are on the crystal's structure and ground state.", "In an intermetallic compound, boride, carbide or silicide of a transition metal, the gap in r²SCAN can be too wide as well as too narrow."], "caution": "Some of these results are doubtful; see the notes after them.", "values": {"net_doping_per_cm3": [1e+18, 1e+19, 1e+20, 1e+21], "seebeck_coefficient_microvolt_per_K": {"300 K": [-707, -509, -312, -123], "600 K": [-779, -581, -383, -190], "900 K": [-745, -630, -433, -239]}, "seebeck_coefficient_with_scattering_by_density_of_states_microvolt_per_K": {"300 K": [-679, -481, -284, -99], "600 K": [-743, -544, -346, -150], "900 K": [-271, -577, -386, -190]}, "conductivity_over_relaxation_time_1e18_per_ohm_m_s": {"300 K": [0.029, 0.29, 2.9, 27], "600 K": [0.024, 0.24, 2.4, 23], "900 K": [0.022, 0.2, 2.0, 19]}, "undoped_seebeck_coefficient_microvolt_per_K": {"900 K": 245}, "undoped_seebeck_coefficient_with_scattering_by_density_of_states_microvolt_per_K": {"900 K": 671}, "undoped_conductivity_over_relaxation_time_1e18_per_ohm_m_s": {"900 K": 0.0096}, "undoped_carriers_of_each_sign_per_cm3": {"900 K": 1.5e+17}, "fermi_level_above_the_conduction_band_bottom_eV": {"300 K": [-0.16, -0.1, -0.03, 0.05], "600 K": [-0.36, -0.24, -0.12, 0.01], "900 K": [-0.59, -0.41, -0.23, -0.04]}, "conductivity_mass_in_electron_masses": {"300 K": [0.97, 0.97, 0.98, 1.1], "600 K": [1.2, 1.2, 1.2, 1.2], "900 K": [1.4, 1.4, 1.4, 1.5]}, "seebeck_mass_in_electron_masses": {"300 K": [5.2, 5.2, 5.2, 4.6], "600 K": [4.6, 4.6, 4.5, 4.4], "900 K": [4.5, 4.5, 4.5, 4.5]}, "highest_power_factor_over_relaxation_time_1e10_W_per_m_K2_s": {"300 K": 44, "600 K": 81, "900 K": 110}, "doping_at_that_power_factor_per_cm3": {"300 K": 6e+20, "600 K": 1e+21, "900 K": 1e+21}, "seebeck_coefficient_at_that_power_factor_microvolt_per_K": {"300 K": -167, "600 K": -190, "900 K": -239}, "gap_of_these_bands_eV": 1.28}, "structure": {"cell": {"a": 5.924}, "sites": [["Ti", "4a", 0, 0, 0], ["Fe", "4c", 0.25, 0.25, 0.25], ["Rh", "4d", 0.75, 0.75, 0.75], ["Al", "4b", 0.5, 0.5, 0.5]], "relaxed_in": "r²SCAN", "starting_structure": "a calculated one from the Open Quantum Materials Database"}, "ground_state": {"method": "r²SCAN", "program": "dft", "energy_above_hull_meV_per_atom": 0, "magnetic_order": "none"}, "notes_on_the_results": {"notes": ["The bands are r²SCAN's, corrected by a fit to HSE06's own levels at 78 k-points. Near the edges the fit misses a point that is left out of it by about 12 meV, on average.", "The bands have a gap of 1.28 eV, against a gap of 0.37 eV in r²SCAN with spin–orbit coupling.", "Within 0.3 eV of their bottom, the conduction bands have minima at Γ (one valley, shared by 2 bands), at X (3 valleys, 0.27 eV higher) and at X (3 valleys, 0.29 eV higher). Valleys with a barrier of under 15 meV between them count as one.", "The undoped crystal's own electrons and holes change the coefficient by 10 μV/K or more up to 10¹⁸ per cm³ at 900 K, and the second set's often at heavier doping and lower temperature too. Those values hang on the gap, and on giving electrons and holes the same relaxation time.", "The undoped values hang on the gap, and the coefficient above all on the assumption that electrons and holes have the same relaxation time. At 300 and 600 K the gap is too wide for the sums to give them.", "The highest power factor is sought among the dopings of 10¹⁷ to 10²¹ per cm³ that give the coefficient the carriers' own sign, and leave the Fermi level within 0.5 eV of the gap. At 600 and 900 K it is still rising at one of those limits."]}, "run_times": {"this_property": ["r²SCAN+SOC single point with band energies, 7 runs (4 atoms, 7×7×7 k-mesh): from 6 s (bands at 10 k-points) to 18 s (bands at 15 k-points) on 4 vCPUs, summing to 92 s.", "Gaussian-process model of a hybrid's correction to the bands, 4 runs: 2 to 3 s each on 4 vCPUs (Intel Xeon), summing to 10 s.", "HSE06+SOC single point with band energies, 3 runs (4 atoms, 5×5×5 k-mesh, light settings): from 30 s (bands at 20 k-points) to 39 s (bands at 28 k-points) on 16 vCPUs (AMD EPYC), summing to 1.8 min.", "BoltzTraP2, band interpolation and Boltzmann transport (4 atoms, 14 bands, 179 irreducible k-points): 22 s on 4 vCPUs (Intel Xeon).", "BoltzTraP2, band interpolation and search for valleys (4 atoms, 14 bands, 179 irreducible k-points): 11 s on 4 vCPUs (Intel Xeon).", "Together these used 37 vCPU-minutes."]}}